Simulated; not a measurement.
{"formula": "K2BaO2", "space_group": "P-3m1", "property": "refractive index and optical absorption", "method": {"name": "r²SCAN+rVV10 by independent particles, moved to HSE06's gap, without excitons, local fields, phonons or spin–orbit coupling", "program": "dft", "known_error": "In our tests on 54 crystals with direct gaps over 1.2 eV, it missed the refractive index measured below the gap by 3% on average, while Abbe numbers were about a quarter too high, and absorption near the edge was often only half the measured."}, "notes": ["The onsets share the error of HSE06's gap. In our tests on 150 semiconductors to which it gave 1 to 4 eV, HSE06 missed the measured gap by 0.3 eV on average, and was up to about 1 eV too narrow in ionic ones.", "The remaining notes are on the crystal's structure and ground state.", "The gap in r²SCAN+rVV10 is typically 20 to 30% too narrow, by our tests."], "caution": "The crystal's structure or ground state is in some doubt; see the notes after the results.", "structure": {"cell": {"a": 4.11, "c": 7.089}, "sites": [["K", "2d", "1/3", "2/3", 0.3613], ["Ba", "1a", 0, 0, 0], ["O", "2d", "1/3", "2/3", 0.7888]], "relaxed_in": "r²SCAN+rVV10", "starting_structure": "a calculated one from the Alexandria database"}, "values": {"refractive_index_at_long_wavelengths": 1.81, "electronic_permittivity": 3.26, "refractive_index_at_589_nm": 1.85, "refractive_index_at_589_nm_by_polarisation": {"across c": 1.86, "along c": 1.84}, "birefringence_at_long_wavelengths": 0.009, "birefringence_at_589_nm": 0.013, "abbe_number": 23, "onset_of_direct_absorption_at_1_per_μm_eV": 4.18, "onset_above_band_gap_eV": 0.42, "onset_of_direct_absorption_at_10_per_μm_eV": 4.53, "direct_absorption_at_589_nm_per_μm": 0, "efficiency_of_an_ideal_solar_cell_0.5_μm_thick_by_direct_absorption_percent": 0.0}, "ground_state": {"method": "r²SCAN+rVV10", "program": "dft", "energy_above_hull_meV_per_atom": 40, "magnetic_order": "none"}, "notes_on_the_results": {"notes": ["Every transition is moved up by 1.00 eV, which makes the least direct gap 4.17 eV, as in HSE06. The band gap in HSE06 is 3.76 eV, and without phonons nothing is absorbed between the two.", "The transition across r²SCAN+rVV10's least direct gap, at Γ, is allowed: its Kane energy 2|p|²/m is 2.83 eV, as a mean over polarisations (4.2 across c and 0.00 along c). That is summed over the 2 transitions within about 0.03 eV of the lowest. Another strong transition lies only 0.12 eV higher, and isn't counted.", "Some polarisation reaches 1 per μm at 4.17 eV, and at 4.28 eV all of them do, a spread of 0.11 eV. By axis, it is first reached at 4.17 eV across c and 4.28 eV along c.", "Up to 11 eV, the mean ε₂, smoothed by 0.1 eV, has peaks of 3.4 at 4.9 eV, 2.2 at 6.7 eV, 3.7 at 9.0 eV and 2.9 at 10.3 eV.", "The remaining notes are on the crystal's structure and ground state.", "The crystal's strongest bonds, judged by their lengths, formed layers before its relaxation, and now form a three-dimensional network."]}, "run_times": {"this_property": ["HSE06 single point (5 atoms, 144 k-points): 31 s on 16 vCPUs (Intel Xeon).", "r²SCAN+rVV10 single point with independent-particle optics (5 atoms, 196 k-points, 46 bands, k·p interpolation between the k-points): 22 s on 4 vCPUs (Intel Xeon).", "r²SCAN+rVV10 single point with independent-particle optics (5 atoms, 196 k-points, 1 k-point for the optics, 15 empty bands): 13 s on 4 vCPUs (Intel Xeon).", "Together these used 11 vCPU-minutes."]}}